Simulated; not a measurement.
{"formula": "Na2Ti3O7", "space_group": "P2_1/m", "property": "an error bar on a formation energy", "method": {"name": "BEEF-vdW's ensemble, starting from the crystal as relaxed in r²SCAN", "program": "VASP 6.6.1", "settings": {"compare": "elements"}, "run_in": "BEEF-vdW", "as_run": ["Energies in BEEF-vdW, by VASP. Each spread is one standard deviation over its ensemble of functionals, with the structures and densities held.", "The crystal was relaxed again in BEEF-vdW, without spin, as its ground state had no moments, and its volume grew by 3.6%."], "by_quantity": ["formation energy: BEEF-vdW, with its ensemble's spread"], "in_general": "The crystal, its elements and competing phases are relaxed in BEEF-vdW, a trained functional with an ensemble of variants (Wellendorff et al., 2012). Of our 124 nonmagnetic compounds, 65% had a measured enthalpy within one spread. BEEF-vdW's formation enthalpies were 0.18 eV per atom too shallow for insulators, 0.12 for carbides, nitrides and borides, and about right for intermetallics. The spread misses errors that all variants share, as in NiO. VASP gives the energies, their parts, forces and stresses, and ASE makes the ensemble's members from the parts. Our own scripts step the structures to their minima, take differences between phases, and work out the members' spread and shares."}, "notes": ["Energies in BEEF-vdW, by VASP. Each spread is one standard deviation over its ensemble of functionals, with the structures and densities held.", "It wasn't set against any competing phase."], "structure": {"cell": {"a": 8.551, "b": 3.784, "c": 9.137, "beta": 101.72}, "sites": [["Na", "2e", -0.0015, 0.25, 0.1585], ["Na", "2e", 0.1811, 0.25, 0.5854], ["Ti", "2e", 0.5313, 0.25, 0.2802], ["Ti", "2e", 0.6473, 0.25, 0.985], ["Ti", "2e", 0.7496, 0.25, 0.6763], ["O", "2e", 0.3034, 0.25, 0.3171], ["O", "2e", 0.415, 0.25, 0.0436], ["O", "2e", 0.5153, 0.25, 0.7535], ["O", "2e", 0.6497, 0.25, 0.4626], ["O", "2e", 0.7189, 0.25, 0.1876], ["O", "2e", 0.8255, 0.25, 0.9087], ["O", "2e", 0.9445, 0.25, 0.6532]], "relaxed_in": "r²SCAN", "starting_structure": "a measured one from the Crystallography Open Database"}, "values": {"formation_energy_in_BEEF-vdW_in_eV_per_atom": -2.791, "spread_of_the_formation_energy_over_BEEF-vdW's_ensemble_in_eV_per_atom": 0.256}, "notes_on_the_results": {"notes": ["The crystal was relaxed again in BEEF-vdW, without spin, as its ground state had no moments, and its volume grew by 3.6%.", "Formation energy: −2.791 eV per atom, with a spread of 0.256, from bcc Na (space group Im-3m), hcp Ti (space group P6_3/mmc) and O₂ molecules."], "on_the_method": {"uncertainty_of_the_calculation": {"formation energy": "0.26 eV per atom"}}}, "run_times": {"this_calculation": ["VASP, BEEF-vdW single point, 2 runs (24 atoms): 45 s (16 k-points, light settings) and 3.6 min (72 k-points) on 32 vCPUs.", "The learned potential PET-OMat, finite-difference Hessian to precondition DFT's relaxation (24 atoms): 12 s on 4 vCPUs (AMD EPYC).", "VASP, BEEF-vdW relaxation (24 atoms, 16 k-points, 4 steps): 4.5 min on 32 vCPUs (AMD EPYC).", "VASP, BEEF-vdW single point with its error ensemble (24 atoms, 72 k-points): 2.8 min on 32 vCPUs (AMD EPYC).", "VASP, BEEF-vdW single point with its error ensemble, 3 runs: from 9 s (1 atom, 15×15×15 k-mesh) to 4.4 min (2 atoms, 1 k-point, spin-polarised) on 16 vCPUs, summing to 5.0 min.", "Together these used 7.6 vCPU-hours."]}}